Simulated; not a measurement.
{"formula": "NiRh5S8", "space_group": "F-43m", "property": "relaxed structure and formation energy", "method": {"name": "r²SCAN", "program": "dft", "known_error": "On compounds other than oxides and halides in our tests, it missed measured formation enthalpies by 0.06 eV per atom and volumes by 1.6% on average. Its competing phases and elements may have used any of our builds. Put on one zero, their energies agreed within 0.13 meV per atom in nine of ten, but about one magnetic run in fifty ended in another state."}, "notes": ["A learned potential took the relaxation's first steps, and DFT finished it. No distortion of lower symmetry was looked for, except any that an order of spins or orbitals brings, so the crystal may be unstable against one.", "The hull is built from a list of measured and predicted phases of these elements, in the same method. Most of those were relaxed by a learned potential and then loosely by DFT, which in a few left the potential's cell as it was.", "In our tests the cohesive energies of 22 transition metals missed by 0.4 eV per atom on average, and a compound carries its elements' errors in proportion.", "The states at the Fermi level are averaged over about 0.1 eV.", "A label such as Rh1 counts that element's sites, in the structure's order.", "The formation energy is relative to ferromagnetic fcc Ni, fcc Rh and orthorhombic S₈.", "Our list of phases has no other structure of this formula, so none was compared."], "values": {"formation_energy_eV_per_atom": -0.567, "energy_above_hull_meV_per_atom": 37, "cohesive_energy_eV_per_atom": 4.53, "band_gap_eV": 0.0, "states_at_fermi_level_per_eV_per_atom": 0.66, "unenhanced_sommerfeld_coefficient_mJ_per_K2_per_mol_of_atoms": 1.56, "density_g_per_cm3": 5.96, "volume_Å3_per_atom": 16.5, "magnetic_order": "none", "dimensions_of_bonding": 3, "is_polar": false, "nearest_neighbours_Å": {"Ni–S": 2.19, "Rh–S": 2.25}, "neighbours": {"Ni": "4 S at 2.19 Å [NiS₄ tetrahedron]", "Rh1": "4 S at 2.25 Å [RhS₄ tetrahedron]", "Rh2": "6 S at 2.37 Å [RhS₆ octahedron, angles 85 to 93°]", "S1": "4 Rh (1 at 2.25 and 3 at 2.37 Å)", "S2": "1 Ni at 2.19 Å and 3 Rh at 2.37 Å"}, "shortest_distances_of_other_pairs_Å": {"Rh–Rh": 3.39}, "lowest_mixture_of_other_formulas": [{"formula": "Rh3S4", "space_group": "C2/m", "share_of_atoms": 0.5, "formation_energy_eV_per_atom": -0.619, "structure_is_from": "the Materials Project"}, {"formula": "NiRh2S4", "space_group": "Fd-3m", "share_of_atoms": 0.5, "formation_energy_eV_per_atom": -0.588, "structure_is_from": "the Materials Project"}], "energy_above_that_mixture_meV_per_atom": 37}, "structure": {"cell": {"a": 9.741}, "sites": [["Ni", "4a", 0, 0, 0], ["Rh", "4c", 0.25, 0.25, 0.25], ["Rh", "16e", 0.627, 0.627, 0.627], ["S", "16e", 0.3836, 0.3836, 0.3836], ["S", "16e", 0.8702, 0.8702, 0.8702]], "relaxed_in": "r²SCAN", "before_relaxation": {"source": "a calculated one from the Alexandria database", "space_group": "F-43m", "cell": {"a": 9.815}, "sites": [["Ni", "4a", 0, 0, 0], ["Rh", "4c", 0.25, 0.25, 0.25], ["Rh", "16e", 0.6271, 0.6271, 0.6271], ["S", "16e", 0.3839, 0.3839, 0.3839], ["S", "16e", 0.8701, 0.8701, 0.8701]]}}, "notes_on_the_results": {"notes": ["Through its 4 S, Ni shares corners with 12 Rh. Through its 4 S, Rh1 shares corners with 12 Rh (Rh–S–Rh 122°). Through its 6 S, Rh2 shares edges with 6 Rh, and corners with 3 Ni and 3 Rh (Rh–S–Rh 122°).", "The relaxed crystal is itself among the listed phases, one built by analogy with a form of NiCo₅S₈.", "Weak moments appear on a coarse mesh of k-points, but not on the finest."]}, "run_times": {"relaxation_and_ground_state": ["The learned potential PET-OMat, first guess at the structure, which DFT may not use (14 atoms): 11 s on 4 vCPUs (AMD EPYC).", "r²SCAN single point, 17 runs (14 atoms): from 10 s (6×6×6 k-mesh, light settings) to 43 s (7×7×7 k-mesh, spin-polarised) on 4 vCPUs (AMD EPYC), summing to 7.5 min.", "r²SCAN single point (28 atoms, 108 k-points, spin-polarised, light settings): 32 s on 16 vCPUs (AMD EPYC).", "r²SCAN relaxation, 5 runs: from 7 s (14 atoms, 6×6×6 k-mesh, 4 steps) to 84 s (28 atoms, 96 k-points, spin-polarised, 7 steps) on 16 vCPUs (AMD EPYC), summing to 3.3 min.", "r²SCAN single point (28 atoms, 108 k-points, spin-polarised, light settings): 63 s on 16 vCPUs (AMD EPYC).", "r²SCAN single point with band energies (14 atoms, 6×6×6 k-mesh, bands at 45 k-points): 22 s on 4 vCPUs (AMD EPYC).", "Together these used 1.8 vCPU-hours."]}}